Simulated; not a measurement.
{"defect": "a regular Si atom, as a place where a carrier may trap itself", "place": "0.3 Å into the amorphous HfO₂ from interface 3, the second interface of SiO₂ with HfO₂", "stack": "La-doped HfO₂/SiO₂ on Si(001)", "series": ["regular sites of one stack as traps, in a stack of La-doped HfO₂/SiO₂ on Si(001)"], "model": "The clean cell has 287 atoms and is 10.9 × 10.9 Å in the plane. It repeats 16 Å of Si, 6 Å of amorphous SiO₂, 11 Å of amorphous HfO₂ and 6 Å of amorphous SiO₂, with no vacuum. The cell is a periodic stack of 16 Å of Si(001), at its own r²SCAN lattice in the plane, and 11 Å of amorphous HfO₂, of about 9.0 g/cm³, with 6 Å of amorphous SiO₂ between them on each side. Two La atoms (1.7×10¹⁴ cm⁻²) lie at each interface of the SiO₂ with the HfO₂, as a dipole layer. The channel's two faces have 24 Si–O and 4 Si–H bonds, and 2 Si–Si between their own atoms. The film has just enough oxygen to close every shell. The learned potentials NEP89 and PET-MAD melted the film and cooled it over about 160 ps, with restraints that kept the faces' chosen bonds, the layers and a small dipole, and kept it from crystallising. It was chosen from several such quenches for a clean gap and a weak field in the channel, in r²SCAN. r²SCAN made and undid 24 defects in it, to let it settle, and relaxed its atoms and its period. A real interface has many local structures, and this is only one model.", "method": "Plane-wave PAW DFT in our DFT code, with waves that fade out about a cutoff of 510 eV and end at 561, the one k-point (¼, ¼, ¼) and 0.01 eV of Gaussian smearing. The meta-GGA r²SCAN and the screened hybrid HSE06 each relaxed all the atoms, at a fixed lattice. The learned potential PET-MAD, which knows no charge, relaxed 32 starts near this site and proposed 3 forms. Rough neutral single points, and then the relaxed states' orbitals, suggested which charges could be stable with the Fermi level between about -1.6 and 2.7 eV on HSE06's scale below. No charge past ±4 was tried, nor past ±2 in a cell that differs from the clean one only by an O atom or an added H. r²SCAN relaxed the likeliest forms, and some that were built by rule, with the charge 0 or −1. In each charge that it held, it also relaxed any new form among the lowest two that another learned potential found from those forms and 32 or more distortions. That search had two rounds, whose starts and forms are counted together, repeats included. The second had more and other distortions, and handed up to twice as many forms to r²SCAN. HSE06 relaxed the lowest of them and further starts, with the charge 0 or −1. Each charge's lowest state was then solved again, in every functional, with a free spin and a search for lower electronic states. A charge counts only if it stays at the defect. Its periodic images are removed by this study's own solution of Komsa and Pasquarello's model, with a Gaussian charge and a fitted dipole between layers of calculated permittivity, lined up at the far atoms. As a check, HSE06 relaxed each state again in a cell of twice the area, without that search. A layer's band edges are calculated apart, in the same functional on a k-mesh, and lined up by the potential at its inner atoms. They are the bulk material's, and lack a thin layer's confinement, though a monolayer's are those of the lone sheet. A crystal's have r²SCAN's shift from spin–orbit coupling, which nothing else has, and a glass's lie in the tails of its bands. No energy has vibrations or temperature.", "known_errors": "Against 10 measured levels of dangling bonds at Si and SiC under SiO₂, HSE06 was 0.58 eV off on average (28% of the gap). That failed our check, as it did no better between like cases than predicting no change. On Si its +1/0 levels were on average 0.31 eV too low (28%), and its 0/−1 levels 0.13 eV too high (12%). On SiC those of a C adatom over a second-layer C, which may not be the measured centre, were 2.01 eV too high (62%). Against 46 measured levels of main-group defects in bulk crystals, placed in the middle of such stacks' channels, HSE06 gave a value for 43, and was 0.13 eV off on average (7% of the gap). That missed our marks, but beat predicting no change between like cases. Against 24 measured levels of transition metals placed likewise, HSE06 was 0.18 eV off on average (13% of the gap). That passed our check. Against 9 measured levels in insulators, which are less surely assigned, HSE06 gave a value for 7, and was 0.54 eV off on average (8% of the insulator's calculated gap), mostly too low. That missed our marks, but beat predicting no change between like cases. Against 36 measured valence offsets at insulators, HSE06 was 0.73 eV off on average (36% of their size), mostly too low. That missed our marks, but beat predicting no change between like cases. HSE06's isotropic hyperfine couplings were a median of 22% from 9 measured ones. That missed our marks, but beat predicting no change between like cases. A 4×4 k-mesh moved r²SCAN's formation energies of seven defects by up to 0.03 eV (about 1%) in a stack on Si that is 12 Å wide, and a Si vacancy's by 0.18 eV (about 5%) in one of 11 Å. The search for forms had one round unless the method says two, and it can miss a lower one, above all in a glass. After one round, a harder search put some charge over 0.1 eV lower in r²SCAN in 18 of 70 random defects, by 0.55 eV on average (19% of those formation energies) and up to 1.3. After two, a third round did so in 8 of 50 others, by 0.47 eV on average (23% of those formation energies) and up to 1.0. A state with fewer than two unpaired electrons had our DFT code's light search for lower electronic states, and its standard one lowered none of 180 such states. In 139 defects, VASP's r²SCAN levels on the same structures differed by 0.02 eV on average (0.8% of the first layer's HSE06 gap).", "notes": ["In r²SCAN charge 0 lies 0.20 eV lower, by its relaxation alone, once the clean stack itself has rebonded, which isn't counted here.", "The clean stack has this site as it stands, so the formation energies are only those of charging or reshaping it.", "None of the other charges that were tried gave HSE06 a deep level in that range. This cell can't show a shallow level.", "The defect may have further levels in its own layer's wider gap, since a charge whose orbital lies in the bands of Si can't be kept on it here."], "conventions": "Edges, levels and orbitals count from each functional's own valence edge of Si, where that layer comes nearest to the defect. A formation energy has the Fermi level there. Atoms keep their numbers in the clean stack. The near atoms' places count from the defect's centre, with z across the layers. Each is at its periodic image nearest that, so a bond may cross the cell's edge. An IAO charge is an atom's charge in our DFT code's intrinsic atomic orbitals.", "the_site_in_the_clean_stack_in_HSE06": {"atoms": [{"atom": "Si129", "bonds_angstrom": ["O 1.608", "O 1.681", "O 1.781", "O 1.800", "O 1.816"], "iao_charge": 1.71}]}, "band_edges_eV": {"HSE06": {"Si": {"valence": 0.0, "conduction": 1.13}, "amorphous HfO₂": {"valence": -2.74, "conduction": 2.81}, "amorphous SiO₂": {"valence": -3.71, "conduction": 3.76}}, "HISS": {"Si": {"valence": 0.0, "conduction": 1.41}, "amorphous HfO₂": {"valence": -3.13, "conduction": 3.22}, "amorphous SiO₂": {"valence": -4.22, "conduction": 4.33}}, "TASK": {"Si": {"valence": 0.0, "conduction": 1.0}, "amorphous HfO₂": {"valence": -2.48, "conduction": 2.84}, "amorphous SiO₂": {"valence": -3.46, "conduction": 5.03}}, "r²SCAN": {"Si": {"valence": 0.0, "conduction": 0.76}, "amorphous HfO₂": {"valence": -2.25, "conduction": 2.19}, "amorphous SiO₂": {"valence": -3.11, "conduction": 3.25}}, "G₀W₀ from HSE06, in the bulk crystal, on HSE06's scale, with no like correction to the defect's levels": {"known_error": "G₀W₀'s edges aren't shown to be better than the hybrids'. It has no vertex terms or vibrations, its gap of Si is 1.41 eV, or 26% over the 1.12 measured at room temperature, and a start from r²SCAN made seven crystals' gaps 6 to 15% narrower.", "Si": {"valence": -0.55, "conduction": 0.86}}}, "lowest held charges as the Fermi level rises through the gap of Si": {"HSE06": ["0"], "HISS": ["0"], "TASK": ["0"], "r²SCAN": ["0"]}, "charge_states": [{"charge": "0", "formation_energy_eV": {"HSE06": 0.0, "HISS": 0.0, "r²SCAN": 0.0}, "in_HSE06": {"net_spin_moment_mu_B": 0, "atoms": [{"atom": "Si129", "bonds_angstrom": {"O173": 1.608, "O150": 1.681, "O246": 1.781, "O139": 1.801, "O266": 1.815}, "iao_charge": 1.71, "iao_charge_in_the_clean_stack": 1.71}], "largest_move_of_a_host_atom_angstrom": {"within 5 Å": 0.0, "beyond": 0.0}, "included_correction_for_periodic_images_eV": 0.0, "near_atoms_angstrom": {"Si129": [0.0, 0.0, 0.0], "O173": [-0.68, 0.55, 1.35], "O150": [0.84, 1.09, -0.96], "O246": [-0.15, -1.77, -0.05], "O139": [-1.38, -0.04, -1.15], "O266": [1.61, -0.38, 0.75], "O151": [-1.51, 2.47, -0.78], "Si181": [-2.08, 0.94, 2.07], "Hf273": [-0.65, -0.61, -3.01], "Si130": [-1.28, -2.88, 0.39], "O192": [1.19, -1.3, -2.66], "La236": [2.24, -2.32, -0.65], "Si187": [2.64, -0.23, 1.99], "Hf279": [-3.13, 1.22, -1.0], "Hf252": [2.79, 1.49, -1.56], "O212": [-2.78, -2.33, 0.5], "O122": [-2.95, 1.88, 1.13]}}, "change of HSE06's formation energy in a cell of twice the area, eV": 0.0}], "charges_tried_and_not_held": {"HSE06": {"−1": "an electron lay in the stack's own empty states, wholly or in part"}, "r²SCAN": {"−1": "an electron lay in the stack's own empty states, wholly or in part"}}, "run_times": ["r²SCAN relaxation in our DFT code (287 atoms): 182 s on 16 vCPUs (AMD EPYC).", "search of the defect's forms with the learned potential PET-MAD, 2 runs (287 atoms): 116 to 205 s each on 16 vCPUs (AMD EPYC, Intel Xeon).", "r²SCAN single point with a search for lower states in our DFT code (287 atoms): 214 s on 32 vCPUs (AMD EPYC).", "r²SCAN rough single points on the proposed forms in our DFT code, 2 runs (287 atoms): 55 to 134 s each on 16 vCPUs (AMD EPYC, AMD EPYC 9755).", "r²SCAN relaxation in our DFT code, 5 runs (287 atoms): 13 to 24 s each on one H100.", "relaxations with a learned potential, and not DFT, 2 runs (287 atoms): 10 to 12 s each on one shared H100.", "r²SCAN single point with a search for lower states in our DFT code (287 atoms): 22 s on one H100.", "HSE06 relaxation in our DFT code (287 atoms): 473 s on 32 vCPUs (AMD EPYC).", "HSE06 single point with a search for lower states in our DFT code (287 atoms): 79 s on one H200.", "HSE06 relaxation in our DFT code, 3 runs (287 to 574 atoms): 26 to 67 s each on one H100.", "HSE06 single point with a search for lower states in our DFT code (287 atoms): 77 s on one H100.", "HISS single point with a search for lower states in our DFT code (287 atoms): 92 s on one H100.", "HISS single point with a search for lower states in our DFT code (287 atoms): 97 s on one H200.", "TASK single point with a search for lower states in our DFT code (287 atoms): 21 s on one H100.", "TASK single point with a search for lower states in our DFT code (287 atoms): 197 s on 32 vCPUs (AMD EPYC).", "HSE06 relaxation in our DFT code (574 atoms): 92 s on one H200."]}